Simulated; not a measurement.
{"formula": "Li2CrVO4", "space_group": "P2/m", "property": "Bader charges", "method": {"name": "r²SCAN+U (U = 1 eV on Cr and 1 eV on V), with Bader's analysis of the density", "program": "our DFT code", "known_error": "In our tests on over 100 crystals, our DFT code's and VASP's mean charges of an element differed by 0.01 e in the median, and by about 0.3 e at most, in perchlorates, where our DFT code's match a calculation with all the electrons."}, "notes": ["A Bader charge is not an oxidation state: in a salt it's usually smaller, and in an alloy it also counts how the atoms share the space.", "Our own script averages the atoms' charges, and gives any maximum of the density on a bond between two like atoms of a non-metal or metalloid to those atoms.", "The remaining notes are on the crystal's structure and ground state.", "In our tests on oxides, the gap in r²SCAN with a U missed measured ones by 0.5 eV on average, and was about as often too wide as too narrow.", "r²SCAN+U can choose the wrong magnetic order, or give one to a crystal that really has none."], "caution": "The crystal's structure or ground state is in some doubt; see the notes after the results.", "structure": {"cell": {"a": 5.038, "b": 2.915, "c": 5.11, "beta": 109.55}, "sites": [["Li", "1a", 0, 0, 0], ["Li", "1e", 0.5, 0.5, 0], ["Cr", "1f", 0, 0.5, 0.5], ["V", "1g", 0.5, 0, 0.5], ["O", "2m", 0.2369, 0, 0.73], ["O", "2n", 0.2569, 0.5, 0.2717]], "relaxed_in": "r²SCAN+U (U = 1 eV on Cr and 1 eV on V)", "starting_structure": "a calculated one from the Materials Project"}, "values": {"mean_charges_e": {"Li": 0.9, "Cr": 1.81, "V": 1.9, "O": -1.38}, "mean_basin_volumes_Å3": {"Li": 2.9, "Cr": 7.5, "V": 7.6, "O": 12.4}}, "ground_state": {"method": "r²SCAN+U", "program": "our DFT code", "energy_above_hull_meV_per_atom": 3, "magnetic_order": "ferrimagnetic", "kind_of_order_is_decided_in_this_method": false}, "notes_on_the_results": {"notes": ["The remaining notes are on the crystal's structure and ground state.", "The magnetic order is undecided, since the lowest states are too close to rank with confidence.", "The gap depends on the order: in r²SCAN+U and on the same k-points, another state, with opposed spins and no net moment, has a gap that is 0.12 eV wider."]}, "run_times": {"this_property": ["Our DFT code, r²SCAN+U single point with Bader charges (8 atoms, 560 k-points, spin-polarised): 34 s on 16 vCPUs (Intel Xeon)."]}}